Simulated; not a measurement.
{"formula": "K4EuSi3O9", "space_group": "Ama2", "property": "relaxed structure and formation energy", "method": {"name": "r²SCAN", "program": "dft", "known_error": "On oxides and halides in our tests, it missed measured formation enthalpies by 0.07 eV per atom and volumes by 1% on average. Its competing phases and elements may have used any of our builds. Put on one zero, their energies agreed within 0.13 meV per atom in nine of ten, but about one magnetic run in fifty ended in another state."}, "notes": ["A learned potential took the relaxation's first steps, and DFT finished it. No distortion of lower symmetry was looked for, except any that an order of spins or orbitals brings, so the crystal may be unstable against one.", "The hull is built from a list of measured and predicted phases of these elements, in the same method. Most of those were relaxed by a learned potential and then loosely by DFT, which in a few left the potential's cell as it was.", "A label such as K1 counts that element's sites, in the structure's order.", "Our list of phases has no other structure of this formula, so none was compared.", "r²SCAN can make the volume of a compound of divalent Eu 5% too small.", "r²SCAN can choose the wrong magnetic order, or give one to a crystal that really has none."], "caution": "Some of these results are doubtful; see the notes after them.", "values": {"formation_energy_eV_per_atom": -2.748, "energy_above_hull_meV_per_atom": 0, "cohesive_energy_eV_per_atom": 5.4, "band_gap_eV": 0.11, "gap_is_direct": true, "least_direct_gap_eV": 0.11, "density_g_per_cm3": 3.43, "volume_Å3_per_atom": 15.29, "magnetic_order": "ferromagnetic", "kind_of_order_is_decided_in_this_method": false, "net_moment_μB_per_formula_unit": 7.0, "dimensions_of_bonding": 3, "is_polar": true, "nearest_neighbours_Å": {"Si–O": 1.6, "Eu–O": 2.38, "K–O": 2.57}, "neighbours": {"K1 and K4": "6 O at 2.57 to 2.93 Å [more O from 3.59 Å]", "K2": "9 O (5 at 2.81 to 2.88 and 4 at 3.29 to 3.38 Å)", "K3": "10 O at 2.80 to 3.15 Å", "Eu": "6 O at 2.38 to 2.59 Å [EuO₆ octahedron, angles 77 to 100°; 2 more O at 3.42 Å]", "Si1 and Si2": "4 O at 1.60 to 1.68 Å [SiO₄ tetrahedron, angles 103 to 118°]", "O1": "2 Si at 1.67 Å (142° apart) and 3 K (2 at 2.80 and 1 at 2.88 Å)", "O2 and O3": "1 Si at 1.60 to 1.61 Å, 1 Eu at 2.38 to 2.59 Å and 4 K at 2.79 to 3.01 Å", "O4": "1 Si at 1.60 Å, 1 Eu at 2.55 Å and 3 K (1 at 2.73, 1 at 2.81 and 1 at 2.91 Å)", "O5": "1 Si at 1.60 Å, 4 K (2 at 2.57 to 2.71 and 2 at 3.15 to 3.38 Å) and 1 Eu at 2.57 Å", "O6": "2 Si at 1.67 and 1.68 Å (149° apart) and 3 K (1 at 2.73, 1 at 3.05 and 1 at 3.29 Å)"}, "shortest_distances_of_other_pairs_Å": {"Si–Si": 3.16, "K–Si": 3.23, "Eu–Si": 3.28, "K–K": 3.33, "K–Eu": 3.52}, "lowest_mixture_of_other_formulas": [{"formula": "K2SiO3", "space_group": "Cmce", "share_of_atoms": 0.471, "formation_energy_eV_per_atom": -2.538, "structure_is_by_analogy": true}, {"formula": "K2Eu3Si3O10", "space_group": "C2/c", "share_of_atoms": 0.353, "formation_energy_eV_per_atom": -3.001, "structure_is_by_analogy": true}, {"formula": "K2Si2O5", "space_group": "P2_1/c", "share_of_atoms": 0.176, "formation_energy_eV_per_atom": -2.738, "structure_is_by_analogy": true}], "energy_above_that_mixture_meV_per_atom": -11}, "structure": {"cell": {"a": 10.996, "b": 7.935, "c": 11.912}, "sites": [["K", "4a", 0, 0, 0], ["K", "4a", 0, 0, 0.4423], ["K", "4b", 0.25, 0.0535, 0.6552], ["K", "4b", 0.25, 0.2236, 0.947], ["Eu", "4b", 0.25, 0.4902, 0.7083], ["Si", "4b", 0.25, 0.2752, 0.4079], ["Si", "8c", 0.0316, 0.3055, 0.2294], ["O", "4a", 0, 0, 0.6839], ["O", "4b", 0.25, 0.0733, 0.4187], ["O", "4b", 0.25, 0.3774, 0.5233], ["O", "8c", 0.0899, 0.2817, 0.7759], ["O", "8c", 0.1039, 0.2144, 0.1301], ["O", "8c", 0.1286, 0.3385, 0.3357]], "relaxed_in": "r²SCAN", "before_relaxation": {"source": "a guess, made by putting other elements into another crystal's structure, and relaxing or resizing it with learned potentials", "space_group": "Ama2", "cell": {"a": 10.986, "b": 7.933, "c": 11.928}, "sites": [["K", "4a", 0, 0, 0], ["K", "4a", 0, 0, 0.4367], ["K", "4b", 0.25, 0.0584, 0.6516], ["K", "4b", 0.25, 0.2289, 0.945], ["Eu", "4b", 0.25, 0.491, 0.7045], ["Si", "4b", 0.25, 0.2794, 0.4036], ["Si", "8c", 0.0323, 0.3062, 0.2262], ["O", "4a", 0, 0, 0.6789], ["O", "4b", 0.25, 0.0763, 0.4116], ["O", "4b", 0.25, 0.3773, 0.521], ["O", "8c", 0.0893, 0.2848, 0.77], ["O", "8c", 0.1072, 0.2134, 0.1294], ["O", "8c", 0.1273, 0.3436, 0.3336]]}}, "notes_on_the_results": {"notes": ["The lowest orders that were compared lie within 1 meV per magnetic atom of each other, so in this method the crystal would order only below about 10 K, if at all, unless other pairs of spins couple more strongly.", "Through its 6 O, Eu shares corners with 6 Si. Through its 4 O, each Si shares corners with 2 Eu and 2 Si (Si–O–Si 142 to 149°). That count leaves out K.", "The formation energy is relative to bcc K, distorted bcc Eu (antiferromagnetic in r²SCAN), diamond Si and O₂ molecules.", "The K₂SiO₃ in the mixture lies 5 meV per atom below a measured form, which is in space group P2_1/c (COD 1530995).", "The K₂Si₂O₅ in the mixture lies 4 meV per atom below a measured form, which is in space group Cc (COD 2003026).", "The relaxed crystal is itself among the listed phases, one built by analogy with a form of K₄BaSi₃O₉.", "The magnetic order is undecided, since the lowest states are too close to rank with confidence.", "The band gap is direct, at Γ. Both edges of the gap belong to the majority spin. The valence bands are as high at the zone-boundary point k = (0.5, 0, 0), to within 0.01 eV. r²SCAN puts europium's filled 4f states too high, so the real gap may be much wider than r²SCAN's. Here k is in the reciprocal axes of the conventional cell."]}, "run_times": {"relaxation_and_ground_state": ["The learned potential PET-OMat, first guess at the structure, which DFT may not use (34 atoms): 8 s on 4 vCPUs (AMD EPYC).", "r²SCAN single point, 16 runs (spin-polarised): from 19 s (34 atoms, 48 k-points, light settings) to 82 s (136 atoms, 16 k-points, light settings) on 16 vCPUs (Intel Xeon), summing to 13 min.", "r²SCAN relaxation (34 atoms, 96 k-points, spin-polarised, 6 steps): 1.7 min on 16 vCPUs (Intel Xeon).", "r²SCAN single point with band energies, 2 runs (34 atoms, 96 k-points, spin-polarised): 74 s (bands at 27 k-points) and 91 s (bands at 64 k-points) on 16 vCPUs (Intel Xeon).", "Together these used 4.6 vCPU-hours."]}}